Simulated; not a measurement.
{"formula": "YNiSb0.743Bi0.257", "space_group": "F-43m", "property": "random alloy", "of": {"alloy": "YNiSb1-xBix", "x": 0.257}, "method": {"name": "r²SCAN on a special quasirandom cell of 105 atoms, at 0 K and without the entropy of mixing; the gap is HSE06's without spin–orbit coupling, self-consistent on one k-point, plus what a dense mesh adds in the end members, and with degenerate band edges averaged", "program": "The DFT code, and icet 4.0 for the arrangement", "known_error": "In our tests on eight compounds of Cr, Fe, Co or Ni without moments, HSE06's gap was always wider than the measured one, by 0.5 to 2.3 eV, about as much as it lay above plain r²SCAN's; in 15 alloys, mostly of tetrahedral semiconductors, its bowing was 0.2 eV off on average."}, "notes": ["The distances are means over each shared site's 4 nearest atoms."], "values": {"band_gap_eV": 0.41, "band_gap_with_spin_orbit_eV": 0.36, "gap_type": "indirect", "valence_top_at": "Γ", "conduction_bottom_at": "X", "bowing_at_this_x_eV": 0.01, "end_members_gaps_in_this_structure_eV": {"YNiSb": 0.44, "YNiBi": 0.31}, "mixing_energy_meV_per_atom": 0.9, "interaction_parameter_eV_per_shared_site": 0.014, "formation_energy_eV_per_atom": -0.929, "density_g_per_cm3": 7.53, "volume_Å3_per_atom": 21.45, "volume_above_vegards_law_percent": 0.0, "mean_nearest_neighbour_distances_Å": {"Ni–Sb": 2.74, "Ni–Bi": 2.8}}, "structure": {"cell": {"a": 6.361}, "sites": [["Y", "4a", 0, 0, 0], ["Ni", "4c", 0.25, 0.25, 0.25], [{"Sb": 0.743, "Bi": 0.257}, "4b", 0.5, 0.5, 0.5]], "relaxed_in": "r²SCAN", "starting_structure": "one between the relaxed YNiSb and YNiBi, both begun in the structure of YNiSb, which is a measured one from the Crystallography Open Database"}, "ground_state": {"method": "r²SCAN", "program": "dft", "energy_above_hull_meV_per_atom": 1}, "notes_on_the_results": {"notes": ["The gap with spin–orbit coupling is HSE06's, less the 0.05 eV that the coupling takes from r²SCAN's gap in this cell.", "The structure is the supercell's average, in YNiSb's symmetry, and the atoms lie up to 0.08 Å from its sites. A learned potential took the relaxation's first steps, and DFT finished it.", "The formation energy is relative to hcp Y (ferromagnetic in r²SCAN, unlike the real metal; the moments lower that metal by about 40 meV per Y atom), ferromagnetic fcc Ni, rhombohedral Bi and rhombohedral Sb."]}, "run_times": {"this_property": ["r²SCAN single point, 4 runs (3 atoms): from 4 s (6×6×6 k-mesh) to 7 s (5×5×5 k-mesh, spin-polarised) on 4 vCPUs (AMD EPYC), summing to 22 s.", "r²SCAN relaxation (3 atoms, 7×7×7 k-mesh, 4 steps): 6 s on 4 vCPUs (AMD EPYC).", "r²SCAN single point with band energies, 3 runs (3 atoms, 7×7×7 k-mesh): from 5 s (bands at 11 k-points) to 7 s (bands at 73 k-points) on 4 vCPUs (AMD EPYC), summing to 17 s.", "r²SCAN+SOC single point with band energies (3 atoms, 6×6×6 k-mesh, bands at 10 k-points): 8 s on 4 vCPUs (AMD EPYC).", "The learned potential PET-OMat, first guess at the structure, which DFT may not use (3 atoms): 10 s on 4 vCPUs (AMD EPYC).", "r²SCAN single point, 6 runs (3 atoms): from 5 s (6×6×6 k-mesh, light settings) to 13 s (280 k-points) on 4 vCPUs (AMD EPYC), summing to 45 s.", "r²SCAN relaxation (3 atoms, 7×7×7 k-mesh, 4 steps): 7 s on 4 vCPUs (AMD EPYC).", "r²SCAN relaxation (105 atoms, 2×2×2 k-mesh, 4 steps): 2.6 min on 16 vCPUs (AMD EPYC).", "r²SCAN single point with band energies, 4 runs (3 atoms): from 5 s (7×7×7 k-mesh, bands at 5 k-points) to 7 s (35 k-points, bands at 2 k-points) on 4 vCPUs (AMD EPYC), summing to 25 s.", "r²SCAN single point with band energies (105 atoms, 1 k-point, bands at 4 k-points): 46 s on 16 vCPUs (AMD EPYC).", "The learned potential PET-MAD, relaxations of the shaken end members, with the choice of their supercell (105 atoms): 34 s on 4 vCPUs (AMD EPYC).", "HSE06 single point with band energies, 4 runs (3 atoms, bands at 2 k-points): from 9 s (35 k-points) to 14 s (6×6×6 k-mesh) on 16 vCPUs (AMD EPYC), summing to 46 s.", "icet and the learned potential PET-MAD, search for a special quasirandom structure, and its relaxation to start DFT from (105 atoms): 35 s on 4 vCPUs (AMD EPYC).", "r²SCAN+SOC single point with band energies, 2 runs (3 atoms, 35 k-points, bands at 2 k-points): 8 to 11 s each on 4 vCPUs (AMD EPYC).", "r²SCAN+SOC single point with band energies (105 atoms, 1 k-point, bands at 2 k-points): 3.0 min on 16 vCPUs (AMD EPYC).", "HSE06 single point with unfolded bands (105 atoms, 1 k-point, bands at 2 k-points): 54 min on 32 vCPUs (AMD EPYC).", "Together these used 31 vCPU-hours.", "Of these, the runs added for a random alloy's supercell (methods run: r²SCAN, a learned potential, HSE06, r²SCAN+SOC) used 31 vCPU-hours.", "A calculation may also rest on runs that weren't added for it.", "Its runs, timed or not, include those on its pure end members."]}}